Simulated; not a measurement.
{"series": "on α-cristobalite SiO₂(101) with 4.9 single silanols per nm²: first SiPh(OMe)₃ binds at O–H and loses OMe as MeOH; and in this step H₂O replaces the grafted group's OMe with OH, releasing MeOH, with or without a helper, whose own adsorption counts in energies from the gas", "what_changes": "the helping molecule", "about": "These values are gathered from the members' own records, and the series may have further members that aren't given here. A pair of members is compared in the methods that have both. The methods disagree on it if two put it in opposite orders, each by more than any stated margin, and it's otherwise too close to tell if one is within that margin. Signs are counted likewise. A percentage is null where the mean size is within the margin. Agreement between methods doesn't show that they're right.", "quantities": [{"quantity": "the barrier from the lowest earlier minimum on the surface to the saddle, in eV", "methods_and_checks": ["Plane-wave PAW DFT on slabs in the DFT code, with no zero-point terms. A learned potential proposed the structures, r²SCAN+rVV10 converged them, and any other method is a single point on those. This sort of step missed our check against measurements. Against 4 measured apparent activation energies, of silanes with silica's OH and of water with Al–CH₃, with zero-point terms added, r²SCAN+rVV10 was off by 0.27 eV on average (31% of their mean size), and too low in 2. On the same structures the error was 0.26 eV (30%) in HSE06-D3(BJ), 0.28 eV (33%) in rev-vdW-DF2, 0.48 eV (56%) in RPBE. Of 5 differences over 0.3 eV between those cases, r²SCAN+rVV10 had the right sign in 3, and was off by 0.45 eV (55%) on average. One reference was measured in supercritical CO₂, and one is our slope through two measured rates. No barrier of a metal precursor, or on a nitride, was checked. As a rough test of energies, one molecule's ligand exchanges in r²SCAN+rVV10 released this share of a whole cycle's measured heat, which includes the film's condensation: 72% for Al₂O₃. RPBE has no dispersion term, so can put a state that dispersion binds, as it does a large adsorbed molecule, far too high. The methods' agreement is therefore also counted without it."], "members": [{"member": "none", "note": "Its own record lists a doubt.", "r²SCAN+rVV10": 1.22, "HSE06-D3(BJ)": 1.41, "rev-vdW-DF2": 1.2, "RPBE": 1.41, "ωB97M-V": 1.38}, {"member": "one H₂O from the gas, which passes the proton on", "note": "Its own record lists a doubt.", "r²SCAN+rVV10": 1.23, "HSE06-D3(BJ)": 1.33, "rev-vdW-DF2": 1.22, "RPBE": 1.48, "ωB97M-V": 1.25}], "agreement": {"margin": 0.03, "all methods but RPBE": {"on_each_member's_sign": {"agree": 2, "disagree": 0}, "on_each_pair's_order": {"agree": 0, "disagree": 0, "too_close_to_tell": 1}}, "all methods": {"on_each_member's_sign": {"agree": 2, "disagree": 0}, "on_each_pair's_order": {"agree": 0, "disagree": 1}}, "HSE06-D3(BJ) against r²SCAN+rVV10": {"on_each_member's_sign": {"agree": 2, "disagree": 0}, "on_each_pair's_order": {"agree": 0, "disagree": 0, "too_close_to_tell": 1}, "mean_difference": 0.145, "mean_absolute_difference_as_percent_of_the_mean_size": 11.8, "mean_absolute_difference_in_changes_between_members_as_percent_of_their_mean_size": null}, "rev-vdW-DF2 against r²SCAN+rVV10": {"on_each_member's_sign": {"agree": 2, "disagree": 0}, "on_each_pair's_order": {"agree": 0, "disagree": 0, "too_close_to_tell": 1}, "mean_difference": -0.015, "mean_absolute_difference_as_percent_of_the_mean_size": 1.2, "mean_absolute_difference_in_changes_between_members_as_percent_of_their_mean_size": null}, "ωB97M-V against r²SCAN+rVV10": {"on_each_member's_sign": {"agree": 2, "disagree": 0}, "on_each_pair's_order": {"agree": 0, "disagree": 0, "too_close_to_tell": 1}, "mean_difference": 0.09, "mean_absolute_difference_as_percent_of_the_mean_size": 7.3, "mean_absolute_difference_in_changes_between_members_as_percent_of_their_mean_size": null}, "RPBE against r²SCAN+rVV10": {"on_each_member's_sign": {"agree": 2, "disagree": 0}, "on_each_pair's_order": {"agree": 0, "disagree": 0, "too_close_to_tell": 1}, "mean_difference": 0.22, "mean_absolute_difference_as_percent_of_the_mean_size": 18.0, "mean_absolute_difference_in_changes_between_members_as_percent_of_their_mean_size": null}}}, {"quantity": "the largest rise on the whole way from the reactants to the products, any desorption included, in eV", "methods_and_checks": ["Plane-wave PAW DFT on slabs in the DFT code, with no zero-point terms. A learned potential proposed the structures, r²SCAN+rVV10 converged them, and any other method is a single point on those. This sort of step missed our check against measurements. Against 4 measured apparent activation energies, of silanes with silica's OH and of water with Al–CH₃, with zero-point terms added, r²SCAN+rVV10 was off by 0.27 eV on average (31% of their mean size), and too low in 2. On the same structures the error was 0.26 eV (30%) in HSE06-D3(BJ), 0.28 eV (33%) in rev-vdW-DF2, 0.48 eV (56%) in RPBE. Of 5 differences over 0.3 eV between those cases, r²SCAN+rVV10 had the right sign in 3, and was off by 0.45 eV (55%) on average. One reference was measured in supercritical CO₂, and one is our slope through two measured rates. No barrier of a metal precursor, or on a nitride, was checked. As a rough test of energies, one molecule's ligand exchanges in r²SCAN+rVV10 released this share of a whole cycle's measured heat, which includes the film's condensation: 72% for Al₂O₃. RPBE has no dispersion term, so can put a state that dispersion binds, as it does a large adsorbed molecule, far too high. The methods' agreement is therefore also counted without it."], "members": [{"member": "none", "note": "Its own record lists a doubt.", "r²SCAN+rVV10": 1.22, "HSE06-D3(BJ)": 1.41, "rev-vdW-DF2": 1.2, "RPBE": 1.41, "ωB97M-V": 1.38}, {"member": "one H₂O from the gas, which passes the proton on", "note": "Its own record lists a doubt.", "r²SCAN+rVV10": 1.42, "HSE06-D3(BJ)": 1.35, "rev-vdW-DF2": 1.32, "RPBE": 1.48, "ωB97M-V": 1.34}], "agreement": {"margin": 0.03, "all methods but RPBE": {"on_each_member's_sign": {"agree": 2, "disagree": 0}, "on_each_pair's_order": {"agree": 0, "disagree": 1}}, "all methods": {"on_each_member's_sign": {"agree": 2, "disagree": 0}, "on_each_pair's_order": {"agree": 0, "disagree": 1}}, "HSE06-D3(BJ) against r²SCAN+rVV10": {"on_each_member's_sign": {"agree": 2, "disagree": 0}, "on_each_pair's_order": {"agree": 0, "disagree": 1}, "mean_difference": 0.06, "mean_absolute_difference_as_percent_of_the_mean_size": 9.8, "mean_absolute_difference_in_changes_between_members_as_percent_of_their_mean_size": 130.0}, "rev-vdW-DF2 against r²SCAN+rVV10": {"on_each_member's_sign": {"agree": 2, "disagree": 0}, "on_each_pair's_order": {"agree": 1, "disagree": 0}, "mean_difference": -0.06, "mean_absolute_difference_as_percent_of_the_mean_size": 4.5, "mean_absolute_difference_in_changes_between_members_as_percent_of_their_mean_size": 40.0}, "ωB97M-V against r²SCAN+rVV10": {"on_each_member's_sign": {"agree": 2, "disagree": 0}, "on_each_pair's_order": {"agree": 0, "disagree": 1}, "mean_difference": 0.04, "mean_absolute_difference_as_percent_of_the_mean_size": 9.1, "mean_absolute_difference_in_changes_between_members_as_percent_of_their_mean_size": 120.0}, "RPBE against r²SCAN+rVV10": {"on_each_member's_sign": {"agree": 2, "disagree": 0}, "on_each_pair's_order": {"agree": 1, "disagree": 0}, "mean_difference": 0.125, "mean_absolute_difference_as_percent_of_the_mean_size": 9.5, "mean_absolute_difference_in_changes_between_members_as_percent_of_their_mean_size": 65.0}}}, {"quantity": "the saddle's energy from the gas, in eV", "methods_and_checks": ["Plane-wave PAW DFT on slabs in the DFT code, with no zero-point terms. A learned potential proposed the structures, r²SCAN+rVV10 converged them, and any other method is a single point on those. This sort of step missed our check against measurements. Against 4 measured apparent activation energies, of silanes with silica's OH and of water with Al–CH₃, with zero-point terms added, r²SCAN+rVV10 was off by 0.27 eV on average (31% of their mean size), and too low in 2. On the same structures the error was 0.26 eV (30%) in HSE06-D3(BJ), 0.28 eV (33%) in rev-vdW-DF2, 0.48 eV (56%) in RPBE. Of 5 differences over 0.3 eV between those cases, r²SCAN+rVV10 had the right sign in 3, and was off by 0.45 eV (55%) on average. One reference was measured in supercritical CO₂, and one is our slope through two measured rates. No barrier of a metal precursor, or on a nitride, was checked. As a rough test of energies, one molecule's ligand exchanges in r²SCAN+rVV10 released this share of a whole cycle's measured heat, which includes the film's condensation: 72% for Al₂O₃. RPBE has no dispersion term, so can put a state that dispersion binds, as it does a large adsorbed molecule, far too high. The methods' agreement is therefore also counted without it."], "members": [{"member": "none", "note": "Its own record lists a doubt.", "r²SCAN+rVV10": 0.41, "HSE06-D3(BJ)": 0.62, "rev-vdW-DF2": 0.48, "RPBE": 1.17, "ωB97M-V": 0.63}, {"member": "one H₂O from the gas, which passes the proton on", "note": "Its own record lists a doubt.", "r²SCAN+rVV10": -0.15, "HSE06-D3(BJ)": 0.01, "rev-vdW-DF2": -0.04, "RPBE": 0.87, "ωB97M-V": -0.01}], "agreement": {"margin": 0.03, "all methods but RPBE": {"on_each_member's_sign": {"agree": 1, "disagree": 0, "too_close_to_tell": 1}, "on_each_pair's_order": {"agree": 1, "disagree": 0}}, "all methods": {"on_each_member's_sign": {"agree": 1, "disagree": 1}, "on_each_pair's_order": {"agree": 1, "disagree": 0}}, "HSE06-D3(BJ) against r²SCAN+rVV10": {"on_each_member's_sign": {"agree": 1, "disagree": 0, "too_close_to_tell": 1}, "on_each_pair's_order": {"agree": 1, "disagree": 0}, "mean_difference": 0.185, "mean_absolute_difference_as_percent_of_the_mean_size": 66.1, "mean_absolute_difference_in_changes_between_members_as_percent_of_their_mean_size": 8.9}, "rev-vdW-DF2 against r²SCAN+rVV10": {"on_each_member's_sign": {"agree": 2, "disagree": 0}, "on_each_pair's_order": {"agree": 1, "disagree": 0}, "mean_difference": 0.09, "mean_absolute_difference_as_percent_of_the_mean_size": 32.1, "mean_absolute_difference_in_changes_between_members_as_percent_of_their_mean_size": 7.1}, "ωB97M-V against r²SCAN+rVV10": {"on_each_member's_sign": {"agree": 1, "disagree": 0, "too_close_to_tell": 1}, "on_each_pair's_order": {"agree": 1, "disagree": 0}, "mean_difference": 0.18, "mean_absolute_difference_as_percent_of_the_mean_size": 64.3, "mean_absolute_difference_in_changes_between_members_as_percent_of_their_mean_size": 14.3}, "RPBE against r²SCAN+rVV10": {"on_each_member's_sign": {"agree": 1, "disagree": 1}, "on_each_pair's_order": {"agree": 1, "disagree": 0}, "mean_difference": 0.89, "mean_absolute_difference_as_percent_of_the_mean_size": 317.9, "mean_absolute_difference_in_changes_between_members_as_percent_of_their_mean_size": 46.4}}}, {"quantity": "the adsorption energy, in eV", "methods_and_checks": ["Plane-wave PAW DFT on slabs in the DFT code, with no zero-point terms. A learned potential proposed the structures, r²SCAN+rVV10 converged them, and any other method is a single point on those. This sort of step missed our check against measurements. Against 4 measured apparent activation energies, of silanes with silica's OH and of water with Al–CH₃, with zero-point terms added, r²SCAN+rVV10 was off by 0.27 eV on average (31% of their mean size), and too low in 2. On the same structures the error was 0.26 eV (30%) in HSE06-D3(BJ), 0.28 eV (33%) in rev-vdW-DF2, 0.48 eV (56%) in RPBE. Of 5 differences over 0.3 eV between those cases, r²SCAN+rVV10 had the right sign in 3, and was off by 0.45 eV (55%) on average. One reference was measured in supercritical CO₂, and one is our slope through two measured rates. No barrier of a metal precursor, or on a nitride, was checked. As a rough test of energies, one molecule's ligand exchanges in r²SCAN+rVV10 released this share of a whole cycle's measured heat, which includes the film's condensation: 72% for Al₂O₃. RPBE has no dispersion term, so can put a state that dispersion binds, as it does a large adsorbed molecule, far too high. The methods' agreement is therefore also counted without it."], "members": [{"member": "none", "note": "Its own record lists a doubt.", "r²SCAN+rVV10": -0.8, "HSE06-D3(BJ)": -0.8, "rev-vdW-DF2": -0.72, "RPBE": -0.24, "ωB97M-V": -0.75}, {"member": "one H₂O from the gas, which passes the proton on", "note": "Its own record lists a doubt.", "r²SCAN+rVV10": -1.38, "HSE06-D3(BJ)": -1.32, "rev-vdW-DF2": -1.26, "RPBE": -0.62, "ωB97M-V": -1.26}], "agreement": {"margin": 0.03, "all methods but RPBE": {"on_each_member's_sign": {"agree": 2, "disagree": 0}, "on_each_pair's_order": {"agree": 1, "disagree": 0}}, "all methods": {"on_each_member's_sign": {"agree": 2, "disagree": 0}, "on_each_pair's_order": {"agree": 1, "disagree": 0}}, "HSE06-D3(BJ) against r²SCAN+rVV10": {"on_each_member's_sign": {"agree": 2, "disagree": 0}, "on_each_pair's_order": {"agree": 1, "disagree": 0}, "mean_difference": 0.03, "mean_absolute_difference_as_percent_of_the_mean_size": 2.8, "mean_absolute_difference_in_changes_between_members_as_percent_of_their_mean_size": 10.3}, "rev-vdW-DF2 against r²SCAN+rVV10": {"on_each_member's_sign": {"agree": 2, "disagree": 0}, "on_each_pair's_order": {"agree": 1, "disagree": 0}, "mean_difference": 0.1, "mean_absolute_difference_as_percent_of_the_mean_size": 9.2, "mean_absolute_difference_in_changes_between_members_as_percent_of_their_mean_size": 6.9}, "ωB97M-V against r²SCAN+rVV10": {"on_each_member's_sign": {"agree": 2, "disagree": 0}, "on_each_pair's_order": {"agree": 1, "disagree": 0}, "mean_difference": 0.085, "mean_absolute_difference_as_percent_of_the_mean_size": 7.8, "mean_absolute_difference_in_changes_between_members_as_percent_of_their_mean_size": 12.1}, "RPBE against r²SCAN+rVV10": {"on_each_member's_sign": {"agree": 2, "disagree": 0}, "on_each_pair's_order": {"agree": 1, "disagree": 0}, "mean_difference": 0.66, "mean_absolute_difference_as_percent_of_the_mean_size": 60.6, "mean_absolute_difference_in_changes_between_members_as_percent_of_their_mean_size": 34.5}}}, {"quantity": "the reaction energy, in eV", "methods_and_checks": ["Plane-wave PAW DFT on slabs in the DFT code, with no zero-point terms. A learned potential proposed the structures, r²SCAN+rVV10 converged them, and any other method is a single point on those. This sort of step missed our check against measurements. Against 4 measured apparent activation energies, of silanes with silica's OH and of water with Al–CH₃, with zero-point terms added, r²SCAN+rVV10 was off by 0.27 eV on average (31% of their mean size), and too low in 2. On the same structures the error was 0.26 eV (30%) in HSE06-D3(BJ), 0.28 eV (33%) in rev-vdW-DF2, 0.48 eV (56%) in RPBE. Of 5 differences over 0.3 eV between those cases, r²SCAN+rVV10 had the right sign in 3, and was off by 0.45 eV (55%) on average. One reference was measured in supercritical CO₂, and one is our slope through two measured rates. No barrier of a metal precursor, or on a nitride, was checked. As a rough test of energies, one molecule's ligand exchanges in r²SCAN+rVV10 released this share of a whole cycle's measured heat, which includes the film's condensation: 72% for Al₂O₃. RPBE has no dispersion term, so can put a state that dispersion binds, as it does a large adsorbed molecule, far too high. The methods' agreement is therefore also counted without it."], "members": [{"member": "none", "note": "Its own record lists a doubt.", "r²SCAN+rVV10": -0.05, "HSE06-D3(BJ)": -0.04, "rev-vdW-DF2": -0.03, "RPBE": -0.16, "ωB97M-V": -0.03}, {"member": "one H₂O from the gas, which passes the proton on", "note": "Its own record lists a doubt. In RPBE another of its products lies lower.", "r²SCAN+rVV10": -0.05, "HSE06-D3(BJ)": -0.04, "rev-vdW-DF2": -0.03, "RPBE": -0.16, "ωB97M-V": -0.03}], "agreement": {"margin": 0.03, "all methods but RPBE": {"on_each_member's_sign": {"agree": 0, "disagree": 0, "too_close_to_tell": 2}, "on_each_pair's_order": {"agree": 0, "disagree": 0, "too_close_to_tell": 1}}, "all methods": {"on_each_member's_sign": {"agree": 0, "disagree": 0, "too_close_to_tell": 2}, "on_each_pair's_order": {"agree": 0, "disagree": 0, "too_close_to_tell": 1}}, "HSE06-D3(BJ) against r²SCAN+rVV10": {"on_each_member's_sign": {"agree": 2, "disagree": 0}, "on_each_pair's_order": {"agree": 0, "disagree": 0, "too_close_to_tell": 1}, "mean_difference": 0.01, "mean_absolute_difference_as_percent_of_the_mean_size": 20.0, "mean_absolute_difference_in_changes_between_members_as_percent_of_their_mean_size": null}, "rev-vdW-DF2 against r²SCAN+rVV10": {"on_each_member's_sign": {"agree": 0, "disagree": 0, "too_close_to_tell": 2}, "on_each_pair's_order": {"agree": 0, "disagree": 0, "too_close_to_tell": 1}, "mean_difference": 0.02, "mean_absolute_difference_as_percent_of_the_mean_size": 40.0, "mean_absolute_difference_in_changes_between_members_as_percent_of_their_mean_size": null}, "ωB97M-V against r²SCAN+rVV10": {"on_each_member's_sign": {"agree": 0, "disagree": 0, "too_close_to_tell": 2}, "on_each_pair's_order": {"agree": 0, "disagree": 0, "too_close_to_tell": 1}, "mean_difference": 0.02, "mean_absolute_difference_as_percent_of_the_mean_size": 40.0, "mean_absolute_difference_in_changes_between_members_as_percent_of_their_mean_size": null}, "RPBE against r²SCAN+rVV10": {"on_each_member's_sign": {"agree": 2, "disagree": 0}, "on_each_pair's_order": {"agree": 0, "disagree": 0, "too_close_to_tell": 1}, "mean_difference": -0.11, "mean_absolute_difference_as_percent_of_the_mean_size": 220.0, "mean_absolute_difference_in_changes_between_members_as_percent_of_their_mean_size": null}}}]}